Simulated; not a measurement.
{"formula": "Sr2MgWO6", "space_group": "I4/m", "property": "surface energy and band edges", "of": {"face": "(0 0 1)", "termination": "half a plane of Sr2O2, with MgWO4 at 1.96 Å beneath it as cut"}, "method": {"name": "r²SCAN on a slab, with HSE06 for the band edges that are marked so", "program": "dft", "known_error": "In our tests on ten faces, ionisation energies were on average 0.4 eV off in HSE06 and 0.8 in r²SCAN, and up to 1.1 and 1.7 too low (MgO), and seven faces' affinities 0.3 and 0.4 eV off on average, and up to 0.9 and 1.2; the surface energy is untested."}, "notes": ["The band edges are the crystal's own, and leave out the face's states in the gap.", "The cut leaves half of one plane on each side, and a face that ends in a whole plane can have very different values.", "The cut breaks 38.7 Sr–O (2.61 to 3.01 Å) and 6.4 Mg–O (2.06 Å) bonds per nm², for the two new faces together.", "The slab is bare and stoichiometric. A learned potential (PET-OMat) chose its cut and starting positions, from which r²SCAN relaxed it, with its middle held. A reconstruction may have been missed.", "The values leave out spin–orbit coupling.", "The remaining notes are on the crystal's structure and ground state.", "In a wide-gap oxide of Ti, V, Nb, Ta, Mo or W, the gap in r²SCAN is typically 0 to 15% below the measured edge of absorption, by our tests."], "caution": "Some of these results are doubtful; see the notes after them.", "values": {"surface_energy_J_per_m2": 1.45, "ionisation_energy_eV": 4.19, "electron_affinity_eV": 0.74, "ionisation_energy_hse06_eV": 4.88, "electron_affinity_hse06_eV": 0.39, "gap_at_face_eV": 3.11, "filled_surface_states_above_valence_top_eV": 0.17, "empty_surface_states_below_conduction_bottom_eV": 0.17, "tensile_surface_stress_averaged_over_directions_N_per_m": 1.2, "outer_atoms_move_out_from_slab_middle_A": {"O": 0.05, "Sr": -0.35}}, "structure": {"cell": {"a": 5.57, "c": 7.971}, "sites": [["Sr", "4d", 0, 0.5, 0.25], ["Mg", "2a", 0, 0, 0], ["W", "2b", 0, 0, 0.5], ["O", "4e", 0, 0, 0.259], ["O", "8h", 0.2238, 0.2946, 0]], "relaxed_in": "r²SCAN", "starting_structure": "a calculated one from the Materials Project", "slab": {"atoms": 50, "thickness_A": 19.9, "surface_cell": {"a": 5.57, "b": 5.57, "gamma": 90.0}}}, "ground_state": {"method": "r²SCAN", "program": "dft", "energy_above_hull_meV_per_atom": 0, "magnetic_order": "none"}, "notes_on_the_results": {"notes": ["The lowest of the face's empty states lies only 0.91 eV under the vacuum level, and so may reach well outside the face.", "Another cut of this face gives 1.33 J/m², as the mean of its two sides."]}, "run_times": {"this_property": ["The learned potential PET-OMat, first guess at the structure, which DFT may not use (10 atoms): 9 s on 4 vCPUs (Intel Xeon).", "The learned potential PET-OMat, screening and relaxations of candidate slabs, 3 runs (at most 128 atoms): from 61 s (1 face) to 12 min (12 faces) on 16 vCPUs, summing to 16 min.", "r²SCAN relaxation in a fixed cell, 8 runs (cell with vacuum): from 12 s (30 atoms, 9 k-points, 6 steps) to 59 s (100 atoms, 6 k-points, 8 steps) on 16 vCPUs (AMD EPYC), summing to 3.5 min.", "r²SCAN single point, 9 runs: from 5 s (20 atoms, 72 k-points) to 62 s (100 atoms, 12 k-points, cell with vacuum) on 16 vCPUs (AMD EPYC), summing to 3.7 min.", "r²SCAN single point, 7 runs: from 5 s (10 atoms, 108 k-points) to 39 s (30 atoms, 16 k-points, cell with vacuum) on 4 vCPUs (AMD EPYC), summing to 2.6 min.", "r²SCAN single point with band energies, 4 runs (cell with vacuum): from 36 s (50 atoms, 16 k-points, bands at 20 k-points) to 1.9 min (100 atoms, 12 k-points, bands at 22 k-points) on 16 vCPUs (AMD EPYC), summing to 5.1 min.", "r²SCAN single point with band energies (10 atoms, 4×4×4 k-mesh, bands at 1 k-point): 7 s on 4 vCPUs (AMD EPYC).", "HSE06 single point with band energies (10 atoms, 4×4×4 k-mesh, bands at 5 k-points): 10 s on 16 vCPUs (AMD EPYC 9R45).", "HSE06 single point, 4 runs (cell with vacuum): from 1.9 min (30 atoms, 9 k-points) to 28 min (60 atoms, 6 k-points) on 16 vCPUs (AMD EPYC), summing to 39 min.", "Together these used 18 vCPU-hours.", "These runs were for 4 cuts of its faces together."]}}